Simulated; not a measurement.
{"formula": "TiAuGa2", "space_group": "P4/mmm", "property": "plasma frequency and Fermi velocity", "method": {"name": "r²SCAN", "program": "The DFT code and BoltzTraP2 26.3.1", "known_error": "In our tests on 28 metals, its plasma frequencies missed the measured ones by 13% in the median and were mostly too high, most of all in the magnets Fe and FeSn, at 1.7 and 2.6 times the measured."}, "notes": ["BoltzTraP2 interpolated the bands from 294 irreducible k-points. The sums over the Fermi surface are at 300 K, without spin–orbit coupling. The plasma frequency is Drude's, unscreened. All electrons are taken to have one mean free path λ, which isn't calculated. Correlations that make electrons heavier are left out."], "values": {"plasma_frequency_eV": 4.88, "rms_fermi_velocity_1e5_m_per_s": 5.56, "resistivity_times_mean_free_path_1e-16_ohm_m2": 12.6, "lowest_plasma_frequency_eV": 4.72, "highest_plasma_frequency_eV": 5.18, "resistivity_times_mean_free_path_along_best_axis_1e-16_ohm_m2": 10.8, "resistivity_times_mean_free_path_along_worst_axis_1e-16_ohm_m2": 13.7}, "structure": {"cell": {"a": 4.067, "c": 3.842}, "sites": [["Ti", "1a", 0, 0, 0], ["Au", "1c", 0.5, 0.5, 0], ["Ga", "2e", 0, 0.5, 0.5]], "relaxed_in": "r²SCAN", "starting_structure": "a calculated one from the Open Quantum Materials Database"}, "ground_state": {"method": "r²SCAN", "program": "dft", "energy_above_hull_meV_per_atom": 0, "magnetic_order": "none"}, "notes_on_the_results": {"notes": ["The plasma frequency is 4.72 eV in the ab plane and 5.18 along c, with a root mean square of 4.88. On their own k-mesh, these sums have 0.47 states per eV and atom at the Fermi level.", "The resistivity times λ is 13.7 × 10⁻¹⁶ Ω m² in the ab plane and 10.8 along c, with a harmonic mean of 12.6."]}, "run_times": {"this_property": ["r²SCAN single point with band energies, 3 runs (4 atoms, 686 k-points): from 9 s (bands at 120 k-points) to 13 s (bands at 320 k-points) on 4 vCPUs (AMD EPYC), summing to 35 s.", "BoltzTraP2, band interpolation and Boltzmann transport, 2 runs (4 atoms, 3 bands): 7 s (120 irreducible k-points) and 8 s (294 irreducible k-points) on 4 vCPUs (AMD EPYC).", "Together these used 3.3 vCPU-minutes."]}}